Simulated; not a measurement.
{"formula": "EuVO4", "space_group": "I4_1/amd", "property": "relaxed structure and ground state", "method": {"name": "PBEsol", "program": "VASP 6.6.1", "in_general": "The crystal is relaxed with density functional theory in VASP, a plane-wave PAW code, using PBEsol, a GGA functional, with spin. DFT starts from a learned potential's guess (PET-MAD or PET-OMat) where that lies near the starting structure, and from the starting structure too where the guess goes far. A few collinear magnetic orders are tried wherever a moment survives, and the relaxation keeps the starting symmetry unless such an order lowers it. All this is at 0 K, for perfectly ordered crystals, without zero-point energy, spin–orbit coupling, a Hubbard U or long-range dispersion forces. VASP gives the energies, forces and stresses, and our own optimiser moves the atoms and the cell, with the stress corrected for the finite cutoff.", "caveats": ["The ground state's runs didn't search the filling of the open d or f shell, so a state of lower energy, perhaps with a gap, may have been missed."]}, "notes": ["Eu's 4f electrons are in the valence. Functionals often place such levels poorly, and we haven't tested PBEsol on them."], "caution": "Some of these results are doubtful; see the notes after them.", "structure": {"origin_choice": 2, "cell": {"a": 7.235, "c": 6.324}, "sites": [["Eu", "4a", 0, 0.75, 0.125], ["V", "4b", 0, 0.25, 0.375], ["O", "16h", 0, 0.0678, 0.2031]], "relaxed_in": "PBEsol", "starting_structure": "a calculated one from the Materials Project", "before_relaxation": {"space_group": "I4_1/amd", "origin_choice": 2, "cell": {"a": 7.295, "c": 6.402}, "sites": [["Eu", "4a", 0, 0.75, 0.125], ["V", "4b", 0, 0.25, 0.375], ["O", "16h", 0, 0.0685, 0.2043]]}}, "values": {"volume_Å3_per_atom": 13.79, "density_g_per_cm3": 5.36, "formation_energy_eV_per_atom": -2.808, "band_gap_eV": 0.0, "magnetic_order": "ferromagnetic", "net_spin_moment_μB_per_formula_unit": 6.0, "largest_atomic_spin_moment_μB": 5.98}, "notes_on_the_results": {"notes": ["Relaxed EuVO₄: space group I4_1/amd, 12 atoms in the primitive cell, 13.79 Å³ per atom, 5.36 g/cm³", "Neighbours: Eu has 8 O (4 at 2.35 and 4 at 2.46 Å) [distorted EuO₈ triangular dodecahedron]. V has 4 O at 1.71 Å [VO₄ tetrahedron, angles 101 to 114°]. O has 1 V at 1.71 Å and 2 Eu at 2.35 and 2.46 Å. The shortest Eu–V distance is 3.16 Å, Eu–Eu 3.95 Å and V–V 3.95 Å.", "Formation energy: −2.808 eV per atom, from hcp Eu (space group P6_3/mmc, ferromagnetic in PBEsol; PBEsol puts this form 12 meV per atom lower than bcc Eu), bcc V (space group Im-3m) and O₂ molecules.", "A moment of about 6 μB marks Eu as trivalent, or nearly so. The real trivalent ion has no moment in its ground state, since its orbital moment, which is left out here, cancels its spin. Functionals also tend to put its one empty majority-spin 4f level too low, which can make a gap far too narrow.", "Magnetism: ferromagnetic, with a net moment of 6.00 μB per formula unit (μ₀M = 0.845 T). The moments within atomic spheres, whose radii are about 0.4 of each atom's shortest bond and so grow with it, are Eu 5.98, O −0.04 μB.", "No state is clearly lower than this one, of those found from 15 collinear starts. On the structure relaxed from parallel spins, rougher runs with fewer k-points give the states these energies in meV per Eu, by the share of Eu–Eu pairs that are opposed: parallel, 0; 1/4 at 3.95 Å and 1/4 at 5.97 Å, +12.6; 1/4 at 3.95 Å and 3/4 at 5.97 Å, +21; 3/8 at 3.95 Å and 7/8 at 5.97 Å, +24; all at 3.95 Å and all at 5.97 Å, +45. With each relaxed and with the full k-points, the best other state of short period lies 19.4 meV per Eu higher. An order that turns over less often, as with two layers up and two down, or unevenly, as with one spin in four, lies closer to parallel spins, at +14.1 meV per Eu with the full k-points, but isn't counted as the best other state. The list leaves out further states, from +27 up.", "Band gap (PBEsol): none, so it is a metal. The density of states at the Fermi level, averaged over about 0.1 eV, is 1.96 per eV per atom. Its spin polarisation is 100%, in favour of the majority spin. It is a half-metal: the minority spin has a gap of 3.18 eV, with the Fermi level 0.73 eV above the gap's lower edge."], "on_the_method": {"caveats": ["A moment of about 6 μB marks Eu as trivalent, or nearly so. The real trivalent ion has no moment in its ground state, since its orbital moment, which is left out here, cancels its spin. Functionals also tend to put its one empty majority-spin 4f level too low, which can make a gap far too narrow."]}}, "run_times": {"this_calculation": ["VASP, PBEsol single point, 14 runs (12 atoms, spin-polarised): from 75 s (3×3×3 k-mesh, light settings) to 4.3 min (256 k-points) on 16 vCPUs, summing to 29 min.", "VASP, PBEsol single point, 9 runs (spin-polarised): from 5.1 min (24 atoms, 48 k-points, light settings) to 5.3 h (48 atoms, 32 k-points, light settings) on 32 vCPUs, summing to 8.8 h.", "The learned potential PET-OMat, finite-difference Hessian to precondition DFT's relaxation, 5 runs: from 6 s (12 atoms) to 13 s (48 atoms) on 4 vCPUs (AMD EPYC), summing to 47 s.", "VASP, PBEsol relaxation, 3 runs (12 atoms, spin-polarised): from 8.9 min (5×5×5 k-mesh, 4 steps) to 21 min (256 k-points, 4 steps) on 16 vCPUs, summing to 40 min.", "VASP, PBEsol relaxation, 2 runs (spin-polarised, 4 steps): 40 min (24 atoms, 63 k-points) and 3.7 h (48 atoms, 36 k-points) on 32 vCPUs (AMD EPYC).", "VASP, PBEsol single point with band energies (12 atoms, 256 k-points, bands at 104 k-points, spin-polarised): 13 min on 16 vCPUs (AMD EPYC).", "Together these used 444 vCPU-hours."]}}